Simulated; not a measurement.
{"material": "amorphous As₁₅Ge₁₄Se₆₆Te₅", "family": "infrared chalcogenide glasses", "design": {"base": "Se", "second": "Te", "second_percent": 5, "third": "As", "third_percent": 15, "fourth": "Ge", "fourth_percent": 14}, "nominal_atomic_percent": {"As": 15.0, "Ge": 14.0, "Se": 66.0, "Te": 5.0}, "method": "One cell of this glass, which learned potentials quenched from the melt and DFT then relaxed. One cell's values scatter about the glass's. The melts were cooled under a load, which was chosen to bring six trial glasses near their measured densities. So fast a quench leaves more disorder than a real glass has, and the composition may really crystallise or unmix. VASP then calculated the cells in r²SCAN+rVV10 at one k-point, without spin. A cell counts as relaxed if no force is over 0.15 eV/Å. A learned potential proposes how the ions follow a strain or a field, and directions in which it slides are pinned. That can leave one cell's modulus a fifth too high. The moduli are Voigt's averages, an upper bound. Neighbours are counted within 0.4 Å of the sum of their covalent radii but not across four-membered rings, and their means are over the atoms. The mean bond length averages each kind of bond's median. The formation energy is from the elements' crystals and molecules, whose runs had their own cutoff and k-meshes, with no correction. The electrons' responses are plain r²SCAN's. The spectrum is of independent electrons on a finer mesh, with the empty bands raised by HSE06's shift. Tauc's line is fitted where α is 100,000 to 400,000 per cm. The index is at 1550 nm, from that spectrum alone. The index leaves out the defects' absorption, below the Tauc gap or under 0.25 eV in r²SCAN. A nearly gapless cell's index can be a fifth from the others'.", "check_against_measurements": {"summary": "Against measurements on chalcogenide films and glasses, this method's mean error, and its root-mean-square error in a change, were: density 3% low and 4% (32 cases, and 1 with no value); Young's modulus 14% low and 20% (32 cases); index 7% high and 11% (18 cases); dielectric constant κ 4% high and 24% (8 cases, and 2 with no value); Tauc gap 22% low and 29% (27 cases). Over amorphous materials of all sorts, they were 1% high and 2% for 50 bond lengths, and 1% high and 13% for 53 coordination numbers. Between like materials the Tauc gap did no better than predicting no change. There were too few cases to judge dielectric constant κ. No formation energy or thermal conductivity was compared.", "properties": {"density": {"bar": "met", "least_change_taken_as_resolved": "10%"}, "Young's modulus": {"bar": "missed, with an error in a change of 20%, against a bar of 13% and 44% for predicting no change", "least_change_taken_as_resolved": "22%"}, "refractive index": {"bar": "missed, with an error in a change of 11%, against a bar of 3.5% and 22% for predicting no change", "least_change_taken_as_resolved": "13%"}, "mean bond length": {"bar": "missed, with an error in a change of 2.7% among films, against a bar of 2% and 22% for predicting no change", "least_change_taken_as_resolved": "4%"}, "mean coordination number": {"bar": "missed, with an error in a change of 13% (15% among films), against a bar of 10% and 69% for predicting no change", "least_change_taken_as_resolved": "17%"}}, "failed": {"Tauc gap, between like materials": "an error in a change of 29%, against a bar of 9% and 24% for predicting no change"}}, "atoms_in_the_cell": {"As": 16, "Ge": 14, "Se": 68, "Te": 5}, "density_g_per_cm3": 4.378, "youngs_modulus_gpa": 14.81, "mean_coordination": 2.447, "mean_bond_length_angstrom": 2.414, "formation_energy_ev_per_atom": -0.086, "static_dielectric_constant": 9.691, "refractive_index": 2.656, "tauc_gap_ev": 1.61, "bulk_modulus_gpa": 12.381, "shear_modulus_gpa": 5.693, "electronic_dielectric_constant": 7.325, "hse06_gap_between_levels_at_gamma_ev": 0.79, "failures": [], "structure_from_the_learned_potential": {"cubic_cell_side_angstrom": 14.538, "positions_angstrom": {"As": [[14.098, 1.927, 2.094], [6.961, 8.515, 9.331], [6.554, 2.205, 3.732], [10.385, 12.282, 8.669], [7.182, 12.203, 8.435], [2.939, 5.374, 0.48], [0.194, 10.149, 10.899], [1.077, 13.572, 4.839], [10.486, 6.872, 12.879], [2.441, 12.949, 11.565], [12.272, 10.015, 6.736], [13.672, 5.278, 4.859], [2.49, 7.515, 12.144], [6.699, 6.507, 4.648], [7.707, 11.008, 4.421], [3.806, 3.489, 10.796]], "Ge": [[8.528, 14.142, 5.776], [5.294, 0.377, 1.146], [4.628, 10.121, 2.644], [2.234, 10.196, 4.669], [13.507, 8.851, 3.745], [8.247, 9.562, 12.044], [1.406, 1.514, 10.916], [0.106, 0.264, 13.921], [10.854, 11.927, 13.114], [12.437, 4.173, 8.247], [10.336, 4.068, 10.936], [11.92, 9.098, 0.476], [13.496, 1.856, 5.771], [6.669, 3.461, 0.235]], "Se": [[9.269, 9.122, 9.967], [2.1, 7.25, 9.764], [12.698, 0.453, 0.772], [5.378, 12.457, 13.532], [1.508, 11.738, 6.356], [8.511, 1.886, 5.14], [4.6, 2.651, 1.112], [1.847, 0.562, 6.515], [2.513, 11.267, 2.57], [3.718, 13.337, 0.386], [1.224, 2.397, 5.172], [14.526, 8.412, 9.291], [3.779, 5.609, 3.772], [3.312, 1.45, 12.248], [4.779, 8.615, 0.827], [14.003, 9.501, 1.493], [9.294, 12.743, 3.999], [4.465, 9.38, 4.898], [5.52, 13.054, 9.953], [8.541, 11.856, 12.562], [10.149, 14.402, 7.474], [7.038, 14.468, 14.181], [11.973, 13.577, 11.855], [6.353, 5.159, 6.591], [9.106, 5.339, 9.355], [8.336, 1.894, 0.725], [1.813, 5.288, 12.884], [1.074, 4.915, 2.063], [6.163, 10.162, 7.763], [2.489, 10.761, 10.506], [13.818, 3.987, 0.861], [6.86, 0.298, 10.604], [9.995, 10.294, 1.256], [4.472, 2.323, 8.751], [13.898, 5.724, 7.219], [11.636, 6.775, 0.437], [10.135, 4.227, 7.539], [12.061, 6.966, 4.115], [11.083, 12.362, 0.921], [8.459, 7.52, 5.94], [8.179, 5.102, 3.255], [1.575, 1.064, 1.089], [12.636, 10.894, 4.518], [13.199, 1.918, 8.114], [5.981, 14.428, 3.356], [1.22, 13.979, 9.764], [13.207, 14.182, 4.943], [8.491, 7.958, 13.775], [9.776, 1.804, 10.498], [5.958, 9.418, 11.374], [4.643, 1.979, 5.191], [1.672, 3.429, 9.564], [0.979, 8.183, 4.781], [9.928, 4.555, 13.197], [14.052, 1.864, 12.287], [0.676, 12.574, 13.282], [12.606, 4.657, 10.551], [6.494, 3.68, 12.385], [12.024, 3.471, 4.762], [0.515, 8.692, 12.797], [6.619, 11.317, 2.244], [6.381, 13.4, 6.519], [4.672, 6.056, 9.913], [9.941, 10.58, 7.001], [2.603, 7.707, 1.021], [7.147, 5.603, 1.206], [6.758, 1.917, 8.875], [11.94, 9.844, 12.725]], "Te": [[13.016, 11.969, 8.322], [6.078, 6.258, 12.019], [3.964, 4.394, 5.883], [10.422, 0.896, 12.779], [9.23, 8.866, 3.893]]}}, "structure_relaxed_by_dft": {"cubic_cell_side_angstrom": 14.611, "positions_angstrom": {"As": [[14.212, 2.117, 2.007], [6.913, 8.49, 9.379], [6.47, 2.166, 3.853], [10.401, 12.371, 8.755], [7.135, 12.168, 8.437], [2.556, 5.373, 0.435], [0.353, 10.423, 10.951], [1.049, 13.683, 4.932], [10.545, 6.951, 12.928], [2.62, 13.189, 11.748], [12.209, 10.038, 6.757], [13.728, 5.304, 4.904], [2.438, 7.549, 12.087], [6.86, 6.389, 4.72], [7.684, 10.986, 4.42], [3.885, 3.593, 10.854]], "Ge": [[8.514, 14.142, 5.8], [5.532, 0.415, 1.044], [4.61, 10.016, 2.706], [2.213, 10.228, 4.695], [13.567, 8.86, 3.712], [8.169, 9.591, 12.132], [1.463, 1.508, 10.849], [0.264, 0.449, 13.92], [10.79, 11.996, 13.168], [12.449, 4.247, 8.284], [10.413, 4.072, 11.012], [11.974, 9.226, 0.468], [13.561, 1.901, 5.838], [6.841, 3.549, 0.224]], "Se": [[9.171, 9.147, 10.046], [2.071, 7.44, 9.669], [13.068, 0.294, 0.864], [4.687, 12.396, 13.219], [1.406, 11.745, 6.365], [8.511, 1.804, 5.143], [4.77, 2.681, 1.021], [1.808, 0.57, 6.649], [2.527, 11.221, 2.564], [3.822, 13.477, 0.433], [1.23, 2.422, 5.297], [0.139, 8.769, 9.225], [3.939, 5.46, 3.839], [3.265, 1.152, 12.328], [4.807, 8.393, 0.987], [14.055, 9.639, 1.489], [9.266, 12.745, 4.008], [4.434, 9.399, 5.001], [5.522, 13.087, 9.954], [8.433, 11.864, 12.726], [10.06, 14.482, 7.552], [7.477, 0.162, 14.314], [12.057, 13.592, 11.945], [6.504, 5.099, 6.698], [9.096, 5.271, 9.445], [8.507, 1.948, 0.848], [1.626, 5.351, 12.812], [0.471, 5.374, 1.771], [6.054, 10.12, 7.849], [2.667, 10.973, 10.606], [13.535, 4.026, 0.671], [6.953, 0.13, 10.741], [10.06, 10.377, 1.333], [4.651, 2.337, 8.894], [13.828, 5.872, 7.255], [11.697, 6.894, 0.406], [10.136, 4.167, 7.62], [12.138, 6.946, 3.967], [11.003, 12.481, 0.885], [8.57, 7.528, 6.004], [8.396, 5.001, 3.362], [1.662, 1.593, 0.859], [12.672, 10.876, 4.534], [13.253, 1.997, 8.176], [5.975, 14.482, 3.305], [1.44, 14.026, 9.744], [13.245, 14.292, 5.046], [8.514, 7.986, 13.851], [9.904, 1.78, 10.647], [5.887, 9.286, 11.479], [4.674, 1.916, 5.427], [1.793, 3.481, 9.571], [0.983, 8.183, 4.721], [10.06, 4.623, 13.277], [14.123, 1.844, 12.152], [0.909, 12.802, 13.421], [12.666, 4.733, 10.583], [6.738, 3.619, 12.451], [12.078, 3.511, 4.829], [0.516, 8.819, 12.75], [6.591, 11.233, 2.245], [6.364, 13.357, 6.496], [4.634, 5.829, 10.153], [9.902, 10.705, 7.079], [2.528, 7.751, 0.877], [7.566, 5.604, 1.248], [6.906, 1.871, 9.116], [12.005, 9.976, 12.793]], "Te": [[12.991, 11.975, 8.341], [6.312, 6.207, 12.135], [4.079, 4.389, 5.989], [10.699, 0.923, 12.906], [9.346, 8.926, 4.02]]}}, "run_times": ["melt and quench on a learned NEP in LAMMPS, and an anneal on PET-MAD-S 1.6, 6 runs (97 to 103 atoms): 938 to 1,244 s each on 4 vCPUs (AMD EPYC).", "r²SCAN+rVV10 relaxation in VASP, 6 runs (97 to 103 atoms): 476 to 2,298 s each on 16 vCPUs (AMD EPYC).", "r²SCAN response to a field in VASP, 3 runs (97 to 103 atoms): 2,195 to 3,531 s each on 16 vCPUs (AMD EPYC).", "r²SCAN+rVV10 force constants in VASP, 3 runs (97 to 103 atoms): 457 to 668 s each on 16 vCPUs (AMD EPYC).", "r²SCAN+rVV10 elastic constants in VASP, 5 runs (97 to 103 atoms): 773 to 1,505 s each on 16 vCPUs (AMD EPYC, Intel Xeon).", "HSE06 levels in VASP, 4 runs (97 to 103 atoms): 160 to 1,700 s each on 16 vCPUs (AMD EPYC).", "r²SCAN optical spectrum in VASP, 4 runs (97 to 103 atoms): 467 to 1,348 s each on 16 vCPUs (AMD EPYC, Intel Xeon).", "r²SCAN response to a field in VASP, with no result: 141 s on 16 vCPUs (AMD EPYC).", "r²SCAN+rVV10 elastic constants in VASP, with no result: 1,362 s on 16 vCPUs (AMD EPYC)."]}